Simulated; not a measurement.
{"formula": "Ca2ScRh5Ge2", "space_group": "P4/mbm", "property": "Bader charges", "method": {"name": "r²SCAN, with Bader's analysis of the density", "program": "our DFT code", "known_error": "In our tests on over 100 crystals, our DFT code's and VASP's mean charges of an element differed by 0.01 e in the median, and by about 0.3 e at most, in perchlorates, where our DFT code's match a calculation with all the electrons."}, "notes": ["Sites are numbered by element in the order of the structure's list, and are given only where an element's atoms differ by 0.05 e or more.", "A Bader charge is not an oxidation state: in a salt it's usually smaller, and in an alloy it also counts how the atoms share the space.", "Our own script averages the atoms' charges, and gives any maximum of the density on a bond between two like atoms of a non-metal or metalloid to those atoms.", "Electrons between the atoms, as in an electride, count as an atom's unless the density has a maximum there."], "values": {"mean_charges_e": {"Ca": 1.36, "Sc": 1.58, "Rh": -0.93, "Ge": 0.18}, "charges_of_unlike_sites_e": {"Rh1": -0.73, "Rh2": -0.98}, "mean_basin_volumes_Å3": {"Ca": 12.4, "Sc": 10.8, "Rh": 21.8, "Ge": 13.6}}, "structure": {"cell": {"a": 10.059, "c": 3.396}, "sites": [["Ca", "4g", 0.1726, 0.6726, 0], ["Sc", "2a", 0, 0, 0], ["Rh", "2c", 0, 0.5, 0.5], ["Rh", "8j", 0.068, 0.21, 0.5], ["Ge", "4g", 0.374, 0.874, 0]], "relaxed_in": "r²SCAN", "starting_structure": "a calculated one from the Alexandria database"}, "ground_state": {"method": "r²SCAN", "program": "our DFT code", "energy_above_hull_meV_per_atom": 73, "magnetic_order": "none"}, "run_times": {"this_property": ["Our DFT code, r²SCAN single point with Bader charges (20 atoms, 256 k-points): 32 s on 16 vCPUs (Intel Xeon)."]}}